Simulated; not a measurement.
{"formula": "Hf3N4", "space_group": "R-3m", "property": "Bader charges", "method": {"name": "r²SCAN, with Bader's analysis of the density", "program": "our DFT code", "known_error": "In our tests on over 100 crystals, our DFT code's and VASP's mean charges of an element differed by 0.01 e in the median, and by about 0.3 e at most, in perchlorates, where our DFT code's match a calculation with all the electrons."}, "notes": ["Sites are numbered by element in the order of the structure's list, and are given only where an element's atoms differ by 0.05 e or more.", "A Bader charge is not an oxidation state: in a salt it's usually smaller, and in an alloy it also counts how the atoms share the space.", "Our own script averages the atoms' charges, and gives any maximum of the density on a bond between two like atoms of a non-metal or metalloid to those atoms.", "The values leave out spin–orbit coupling.", "The remaining notes are on the crystal's structure and ground state.", "The gap in r²SCAN is typically 20 to 30% too narrow, by our tests."], "caution": "The crystal's structure or ground state is in some doubt; see the notes after the results.", "structure": {"cell": {"a": 3.395, "c": 25.241}, "sites": [["Hf", "3a", 0, 0, 0], ["Hf", "6c", 0, 0, 0.2219], ["N", "6c", 0, 0, 0.1322], ["N", "6c", 0, 0, 0.3781]], "relaxed_in": "r²SCAN", "starting_structure": "a calculated one from the Alexandria database"}, "values": {"mean_charges_e": {"Hf": 2.41, "N": -1.81}, "charges_of_unlike_sites_e": {"N1": -1.73, "N2": -1.89}, "mean_basin_volumes_Å3": {"Hf": 10.7, "N": 13.0}}, "ground_state": {"method": "r²SCAN", "program": "our DFT code", "energy_above_hull_meV_per_atom": 79, "magnetic_order": "none"}, "notes_on_the_results": {"notes": ["The remaining notes are on the crystal's structure and ground state.", "The crystal lies 79 meV per atom above another structure of this formula, one from OQMD in space group C2/m."]}, "run_times": {"this_property": ["Our DFT code, r²SCAN single point with Bader charges (7 atoms, 578 k-points): 15 s on 4 vCPUs (AMD EPYC)."]}}